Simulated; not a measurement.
{"material": "P6₃/mmc Mo₂GaC(0001) on P4/nmm ZrSiSe(001)", "family": "joints between two conductors", "design": {"substrate": "ZrSiSe", "film": "Mo2GaC", "fit": 1}, "method": "One abrupt interface between two stoichiometric slabs in vacuum, at 0 K, with the film strained to the substrate. Indices are on the axes of each space group's standard setting. Each crystal was relaxed beforehand in r²SCAN+rVV10 in VASP. The learned potential PET-MAD ranked its faces and endings, and with D3 chose the arrangement, and but for magnetic metals and some other magnets set the film's thinning and inner displacements and each slab's far face, which DFT holds as they are. r²SCAN+rVV10 in our DFT code (PAW, 480 eV, dipole correction) relaxed up to 6 Å on each side of the interface, and the same atoms of each slab alone, for up to three pairs of endings. The values are those of the pair with the highest work of separation less the cost of its two cuts, which is the potential's less what the bare slabs gain in DFT.", "check_against_measurements": {"summary": "The works were compared with published values for 30 pairs. The 6 pairs of solid elements, whose values rest on estimated surface energies, were 0.27 J/m² off (root mean square), but the 24 of a metal on a carbide, nitride or boride, mostly measured as liquid drops and then raised by 28% (the median by which the solid metals' calculated surface energies exceed their liquids' measured surface tensions), were 1.3 J/m² too high on average, and their differences hardly beat predicting none (1.15 against 1.26 J/m²). The work functions of 41 faces, nearly all of elements, were 0.31 eV off, and 0.11 eV too low on average. Works between other compounds, and the distance, are unchecked. About a fifth of the library was added after this comparison: most of its magnets, ordered alloys and semimetals, every crystal of over 24 atoms, and those with Pr, Nd or a noble gas.", "properties": {"work of separation": {"bar": "missed, with an error in a change of 1.18 J/m², against a bar of 0.45 and 1.44 for predicting no change", "least_change_taken_as_resolved": "1.45 J/m²"}, "contact potential": {"bar": "missed, with an error in a change of 0.41 eV, against a bar of 0.30 and 0.82 for predicting no change", "least_change_taken_as_resolved": "0.45 eV"}}}, "warnings": ["Nothing tests how far the two crystals would react in time, or whether this interface could be grown. Other faces, endings or oxygen contents can give very different values."], "caution": "Some of these results are doubtful; see the notes after them.", "substrate": {"formula": "ZrSiSe", "space_group": "P4/nmm", "lattice_lengths_A": [3.61, 3.61, 8.538], "face": "(001)", "cells_in_the_ending": 1, "outer_planes_before_relaxing": "Se, Zr at 1.0 Å", "on_the_relaxed_bare_face": "each element's outermost atom lies at a depth of 0.0 Å for Se, 1.1 Å for Zr and 3.3 Å for Si", "bare_work_function_eV": 4.9}, "film": {"formula": "Mo2GaC", "space_group": "P6_3/mmc", "lattice_lengths_A": [3.046, 3.046, 13.104], "face": "(0001)", "cells_in_the_ending": 1, "outer_planes_before_relaxing": "Mo, C at 1.2 Å, Mo at 2.3 Å", "on_the_relaxed_bare_face": "each element's outermost atom lies at a depth of 0.0 Å for Mo, 1.1 Å for C and 4.5 Å for Ga", "note": "The lattice lengths are the unstrained crystal's, and the bare levels the strained film's.", "bare_work_function_eV": 4.8}, "fit": "5 cells of Mo₂GaC(0001) on 3 of ZrSiSe(001), with [1-100] along [110], in 39.1 Å² and 76 atoms; the film is strained by +0.5% and −3.2% in the plane and +1.9% along its normal", "values": {"work_of_separation_J_per_m2": 2.33, "shortest_distance_across_A": 2.56, "contact_potential_eV": -0.1}, "standard_errors": {}, "definitions": {"work_of_separation_J_per_m2": "The energy to part the interface into two relaxed slabs, with the film still strained.", "shortest_distance_across_A": "The shortest distance between an atom of the substrate and one of the film.", "contact_potential_eV": "The film's work function less the substrate's, on the bare faces that join."}, "search": ["the learned potential PET-MAD, with D3's dispersion, relaxed 32 placings of 2 pairs of endings, and has a work of separation of 2.80 J/m² for this one", "ZrSiSe ends, before relaxing and in one cell of its face, in Se, Zr at 1.0 Å", "Mo₂GaC ends, before relaxing and in one cell of its face, in Mo, C at 1.2 Å, Mo at 2.3 Å"], "other_endings": [], "bonding": "shortest distance across 2.56 Å (Mo–Se, the film's atom first); contacts within 1.17 times their covalent radii and 0.7 Å of both atoms' shortest: Mo–Se 17.9 per nm² at 2.56–2.86 Å", "structure": {"cell_A": [[3.61, 3.61, 0.0], [-7.219, 3.61, 0.0], [0.0, 0.0, 43.2]], "symbols": "Se Zr Si Si Zr Se Se Zr Si Si Zr Se Se Zr Si Si Zr Se Se Zr Si Si Zr Se Se Zr Si Si Zr Se Se Zr Si Si Zr Se Ga Mo C Mo Ga Mo C Mo Ga Mo C Mo Ga Mo C Mo Ga Mo C Mo Ga Mo C Mo Ga Mo C Mo Ga Mo C Mo Ga Mo C Mo Ga Mo C Mo", "substrate_atoms": 36, "positions_from_the_learned_potential_A": [[-1.81, 3.61, 7.52], [-3.61, 5.42, 8.64], [-3.61, 3.61, 10.79], [-1.81, 5.41, 10.79], [-1.8, 3.61, 12.94], [-3.61, 5.41, 13.98], [-1.8, 3.61, 16.14], [-3.61, 5.41, 17.17], [-3.62, 3.6, 19.31], [-1.81, 5.41, 19.31], [-1.81, 3.61, 21.44], [-3.62, 5.42, 22.41], [-5.42, 3.61, 7.52], [-0.0, 1.81, 8.64], [3.61, 3.61, 10.79], [1.8, 1.8, 10.79], [-5.41, 3.61, 12.94], [-0.0, 1.8, 13.98], [-5.41, 3.61, 16.14], [-0.0, 1.8, 17.17], [0.0, 0.01, 19.31], [-5.42, 5.41, 19.31], [-5.41, 3.6, 21.45], [-0.01, 1.8, 22.5], [1.8, 3.61, 7.52], [-3.61, 1.81, 8.64], [-0.0, 3.61, 10.79], [-1.81, 1.8, 10.79], [1.8, 3.61, 12.94], [-3.61, 1.8, 13.98], [1.8, 3.61, 16.14], [-3.61, 1.8, 17.17], [0.0, 3.61, 19.31], [-1.8, 1.81, 19.31], [1.82, 3.62, 21.43], [0.01, 5.4, 22.41], [-6.53, 3.98, 35.68], [-1.0, 0.84, 33.58], [-4.12, 6.39, 32.39], [-6.51, 3.99, 31.17], [-0.96, 0.88, 29.05], [-6.51, 4.0, 26.91], [-4.15, 6.35, 25.71], [-1.01, 0.83, 24.65], [-1.48, 2.53, 35.68], [-3.16, 3.01, 33.58], [0.94, 4.95, 32.39], [-1.45, 2.55, 31.17], [-3.12, 3.04, 29.05], [-1.44, 2.55, 26.9], [0.9, 4.92, 25.71], [-3.17, 3.0, 24.6], [1.41, 3.26, 35.68], [-0.27, 3.73, 33.58], [0.22, 2.06, 32.39], [1.43, 3.27, 31.17], [-0.23, 3.77, 29.05], [1.43, 3.27, 26.98], [0.25, 2.09, 25.7], [-0.28, 3.71, 24.46], [-3.64, 4.7, 35.68], [-5.33, 5.17, 33.58], [-4.84, 3.5, 32.39], [-3.62, 4.72, 31.17], [-5.29, 5.21, 29.05], [-3.61, 4.71, 26.95], [-4.83, 3.54, 25.7], [-5.34, 5.16, 24.44], [-0.76, 5.42, 35.68], [-2.44, 5.9, 33.58], [-1.95, 4.22, 32.39], [-0.73, 5.44, 31.17], [-2.4, 5.93, 29.05], [-0.73, 5.44, 26.94], [-1.92, 4.23, 25.7], [-2.45, 5.9, 24.61]], "relaxed_positions_A": [[-1.81, 3.61, 7.52], [-3.61, 5.42, 8.64], [-3.61, 3.61, 10.79], [-1.81, 5.41, 10.79], [-1.8, 3.61, 12.94], [-3.61, 5.41, 13.98], [-1.8, 3.61, 16.14], [-3.61, 5.41, 17.17], [-3.62, 3.6, 19.32], [-1.81, 5.41, 19.32], [-1.81, 3.61, 21.46], [-3.6, 5.42, 22.47], [-5.42, 3.61, 7.52], [-0.0, 1.81, 8.64], [3.61, 3.61, 10.79], [1.8, 1.8, 10.79], [-5.41, 3.61, 12.94], [0.0, 1.8, 13.98], [-5.41, 3.61, 16.14], [0.0, 1.8, 17.17], [0.0, 0.01, 19.33], [-5.41, 5.41, 19.33], [-5.42, 3.61, 21.46], [-0.01, 1.79, 22.58], [1.8, 3.61, 7.52], [-3.61, 1.81, 8.64], [-0.0, 3.61, 10.79], [-1.81, 1.8, 10.79], [1.8, 3.61, 12.94], [-3.61, 1.8, 13.98], [1.8, 3.61, 16.14], [-3.61, 1.8, 17.17], [0.0, 3.61, 19.33], [-1.8, 1.81, 19.32], [1.81, 3.61, 21.47], [0.01, 5.42, 22.48], [-6.58, 3.95, 35.81], [-1.04, 0.81, 33.7], [-4.16, 6.36, 32.51], [-6.55, 3.96, 31.3], [-1.0, 0.85, 29.18], [-6.55, 3.98, 27.06], [-4.16, 6.35, 25.87], [-1.03, 0.82, 24.75], [-1.52, 2.5, 35.81], [-3.2, 2.98, 33.7], [0.89, 4.92, 32.51], [-1.5, 2.52, 31.3], [-3.16, 3.01, 29.18], [-1.48, 2.52, 27.06], [0.9, 4.91, 25.87], [-3.22, 2.97, 24.73], [1.37, 3.23, 35.81], [-0.32, 3.7, 33.7], [0.17, 2.03, 32.51], [1.39, 3.24, 31.3], [-0.28, 3.74, 29.18], [1.4, 3.24, 27.1], [0.21, 2.06, 25.83], [-0.31, 3.74, 24.64], [-3.69, 4.67, 35.81], [-5.37, 5.14, 33.7], [-4.88, 3.47, 32.51], [-3.66, 4.69, 31.3], [-5.33, 5.18, 29.18], [-3.68, 4.68, 27.08], [-4.88, 3.49, 25.86], [-5.33, 5.15, 24.63], [-0.8, 5.39, 35.81], [-2.48, 5.87, 33.7], [-1.99, 4.19, 32.51], [-0.78, 5.41, 31.3], [-2.44, 5.9, 29.18], [-0.77, 5.39, 27.08], [-1.97, 4.19, 25.86], [-2.48, 5.85, 24.73]], "largest_force_eV_per_A": 0.04}, "notes_on_the_results": {"warnings": ["ZrSiSe has few states at its Fermi level, which its faces, strain or doping can therefore move, and it's calculated without spin–orbit coupling."]}, "run_times": ["structure search with the learned potential PET-MAD and D3 (76 atoms): 107 s on 16 vCPUs (AMD EPYC).", "r²SCAN+rVV10 relaxation of a slab in our DFT code, 3 runs (36 to 76 atoms): 36 to 146 s each on 16 vCPUs (AMD EPYC, Intel Xeon).", "r²SCAN+rVV10 single point of a slab in our DFT code (76 atoms): 176 s on 60 vCPUs (AMD EPYC).", "r²SCAN+rVV10 single point of a slab in our DFT code, 2 runs (36 to 40 atoms): 82 to 86 s each on 16 vCPUs (AMD EPYC)."]}